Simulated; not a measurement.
{"formula": "Ag2HgSiSe2S2", "space_group": "Fmm2", "property": "Seebeck coefficient against doping and temperature", "of": {"carriers": "holes"}, "method": {"name": "Boltzmann equation at a constant relaxation time, on r²SCAN's bands with spin–orbit coupling", "program": "The DFT code and BoltzTraP2 26.3.1", "known_error": "In our tests on 18 doped crystals with gaps under 1 eV in r²SCAN, it missed 76 measured coefficients by 24 μV/K in the median, and nine in ten by under 100."}, "notes": ["BoltzTraP2 interpolated the bands from 244 k-points that symmetry leaves distinct, and misses further points near the edges by about 1 meV.", "The undoped values hang on the gap, and the coefficient above all on the assumption that electrons and holes have the same relaxation time. At 300 K they hold only for a perfect crystal, since a real one's defects can outnumber so few carriers.", "Each mass is that of one parabolic band with as many holes and the same conductivity or Seebeck coefficient. Those are of the holes alone, and count the undoped crystal's own among them.", "While one sign of carrier conducts, the coefficient depends on how the relaxation time changes with energy, and not on its length. The second set of values has scattering in proportion to the density of states, which in doped crystals missed measurements by more, nearly always falling short, and sometimes had the wrong sign.", "The highest power factor is sought among the dopings of 10¹⁷ to 10²¹ per cm³ that give the coefficient the carriers' own sign, and leave the Fermi level within 0.5 eV of the gap.", "Doping only moves the Fermi level in the static crystal's bands, which is crude at 10²¹ per cm³. Phonon drag and polarons are left out, and whether the crystal can be so doped or so heated isn't calculated.", "The remaining notes are on the crystal's structure and ground state.", "r²SCAN puts Cu's and Ag's filled d levels too high, so such a compound's gap is typically 0.6 to 1.1 eV too narrow, and can close."], "caution": "Some of these results are doubtful; see the notes after them.", "structure": {"cell": {"a": 8.013, "b": 8.198, "c": 11.757}, "sites": [["Ag", "8b", 0.25, 0.25, 0], ["Hg", "4a", 0, 0, 0.2456], ["Si", "4a", 0, 0, 0.7285], ["Se", "8c", 0, 0.2166, 0.8525], ["S", "8d", 0.2166, 0, 0.6229]], "relaxed_in": "r²SCAN", "starting_structure": "a calculated one from the Open Quantum Materials Database"}, "values": {"net_doping_per_cm3": [1e+18, 1e+19, 1e+20, 1e+21], "seebeck_coefficient_microvolt_per_K": {"300 K": [537, 341, 162, 47], "600 K": [243, 430, 245, 97], "900 K": [-158, 221, 300, 136]}, "seebeck_coefficient_with_scattering_by_density_of_states_microvolt_per_K": {"300 K": [468, 275, 111, -3], "600 K": [-415, 213, 183, 25], "900 K": [-258, -301, 129, 57]}, "seebeck_coefficient_by_axis_microvolt_per_K": {"a": {"300 K": [537, 341, 163, 48], "600 K": [426, 435, 246, 91], "900 K": [-6, 347, 295, 122]}, "b": {"300 K": [541, 345, 164, 30], "600 K": [90, 420, 238, 86], "900 K": [-234, 93, 291, 137]}, "c": {"300 K": [496, 299, 117, 178], "600 K": [-324, 423, 316, 242], "900 K": [-287, -109, 422, 270]}}, "conductivity_over_relaxation_time_1e18_per_ohm_m_s": {"300 K": [0.033, 0.33, 3.1, 23], "600 K": [0.046, 0.29, 2.7, 21], "900 K": [0.4, 0.36, 2.3, 19]}, "conductivity_over_relaxation_time_by_axis_1e18_per_ohm_m_s": {"a": {"300 K": [0.07, 0.7, 6.6, 50], "600 K": [0.079, 0.6, 5.8, 46], "900 K": [0.46, 0.63, 4.9, 39]}, "b": {"300 K": [0.028, 0.27, 2.6, 17], "600 K": [0.047, 0.24, 2.3, 16], "900 K": [0.53, 0.35, 1.9, 14]}, "c": {"300 K": [0.0029, 0.028, 0.21, 1.7], "600 K": [0.013, 0.022, 0.2, 3.0], "900 K": [0.23, 0.1, 0.3, 4.0]}}, "undoped_seebeck_coefficient_microvolt_per_K": {"300 K": -515, "600 K": -266, "900 K": -191}, "undoped_seebeck_coefficient_with_scattering_by_density_of_states_microvolt_per_K": {"300 K": -746, "600 K": -370, "900 K": -245}, "undoped_seebeck_coefficient_by_axis_microvolt_per_K": {"a": {"300 K": -238, "600 K": -98, "900 K": -64}, "b": {"300 K": -626, "600 K": -334, "900 K": -250}, "c": {"300 K": -771, "600 K": -416, "900 K": -286}}, "undoped_conductivity_over_relaxation_time_1e18_per_ohm_m_s": {"300 K": 0.00029, "600 K": 0.061, "900 K": 0.45}, "undoped_conductivity_over_relaxation_time_by_axis_1e18_per_ohm_m_s": {"a": {"300 K": 0.00031, "600 K": 0.065, "900 K": 0.48}, "b": {"300 K": 0.00037, "600 K": 0.08, "900 K": 0.6}, "c": {"300 K": 0.00017, "600 K": 0.036, "900 K": 0.27}}, "undoped_carriers_of_each_sign_per_cm3": {"300 K": 1300000000000000.0, "600 K": 3.1e+17, "900 K": 2.7e+18}, "fermi_level_below_the_valence_band_top_eV": {"300 K": [-0.1, -0.03, 0.04, 0.22], "600 K": [-0.25, -0.13, 0.0, 0.19], "900 K": [-0.35, -0.25, -0.07, 0.16]}, "conductivity_mass_in_electron_masses": {"300 K": [0.84, 0.85, 0.9, 1.2], "600 K": [0.99, 0.99, 1.0, 1.3], "900 K": [1.2, 1.2, 1.2, 1.5]}, "seebeck_mass_in_electron_masses": {"300 K": [1.4, 1.4, 1.5, 1.6], "600 K": [1.5, 1.5, 1.5, 1.7], "900 K": [1.6, 1.6, 1.6, 1.8]}, "highest_power_factor_over_relaxation_time_1e10_W_per_m_K2_s": {"300 K": 8.4, "600 K": 21, "900 K": 35}, "doping_at_that_power_factor_per_cm3": {"300 K": 1e+20, "600 K": 4e+20, "900 K": 8e+20}, "seebeck_coefficient_at_that_power_factor_microvolt_per_K": {"300 K": 139, "600 K": 144, "900 K": 147}, "gap_of_these_bands_eV": 0.45}, "ground_state": {"method": "r²SCAN", "program": "dft", "energy_above_hull_meV_per_atom": 41, "magnetic_order": "none"}, "notes_on_the_results": {"notes": ["The undoped crystal's own electrons and holes change the coefficient by 10 μV/K or more up to 10¹⁸ per cm³ at 600 K and up to 10¹⁹ at 900 K, and the second set's often at heavier doping and lower temperature too. Those values, of which some even have their sign reversed, hang on the gap, and on giving electrons and holes the same relaxation time. r²SCAN usually makes a gap too narrow. HSE06 gives these bands a gap of 1.08 eV.", "The bands have a gap of 0.45 eV, against a gap of 0.44 eV without spin–orbit coupling.", "Within 0.3 eV of their top, the valence bands have maxima at the zone-boundary point k = (1, 0, 0) (one valley), at Γ (one valley, 0.21 eV lower) and at Γ (one valley, 0.25 eV lower). Here k is in the reciprocal axes of the conventional cell. Valleys with a barrier of under 15 meV between them count as one.", "The values without an axis are for grains of all orientations side by side. It can conduct under 5% as well along c as it does at best, so the coefficient there is of little use, and a few carriers of the other sign can set it."]}, "run_times": {"this_property": ["r²SCAN+SOC single point with band energies, 4 runs (8 atoms, 96 k-points): from 15 s (bands at 25 k-points) to 34 s (bands at 128 k-points) on 16 vCPUs (AMD EPYC), summing to 98 s.", "BoltzTraP2, band interpolation and Boltzmann transport (8 atoms, 10 bands, 244 irreducible k-points): 11 s on 4 vCPUs (AMD EPYC).", "BoltzTraP2, band interpolation and search for valleys (8 atoms, 10 bands, 244 irreducible k-points): 10 s on 4 vCPUs (AMD EPYC).", "Together these used 28 vCPU-minutes."]}}